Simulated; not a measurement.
{"material": "amorphous Hf₀.₆Pr₀.₄O₁.₃₁N₀.₃₃ on monolayer MoSe₂", "family": "amorphous insulators on monolayer channels", "design": {"channel": "MoSe2", "host": "Hf", "guest": "Pr", "share": 0.4, "nitrogen": 0.2}, "what": "one periodic stack of amorphous Hf₀.₆Pr₀.₄O₁.₃₁N₀.₃₃ and monolayer MoSe₂, with two interfaces", "formula": "Hf27Mo12Pr18H8N16O61Se24", "method": "A stack is periodic, with one perfect trigonal prismatic sheet of 12 formula units between the two faces of a film of the insulator. The film was melted and quenched alone by the learned potential PET-MAD, with every mass set to 25 u, and four hydrogens on each face, which extra anions balance (two H₂O in an oxide). Restraints kept it within 21 Å, the anions apart, and each hydrogen on an anion near its face. That potential, with D3's dispersion, laid the sheet on the film and set the stack's height. Then r²SCAN+rVV10 relaxed its atoms for up to about eight steps at Γ, and r²SCAN at one other k-point lined up the sheet and the film's middle by the potentials at their atoms. The insulator's edges are medians over 6 cells of the glass alone, which PET-MAD quenched and r²SCAN relaxed. They are from PBE0 with 1/ε∞ of exact exchange, in one snapshot of PET-MAD's zero-point and 300 K vibrations. The sheet is cut from the 2H crystal, as r²SCAN+rVV10 relaxes that. Its edges are the free sheet's in HSE06, each moved as spin–orbit coupling moves r²SCAN's. The code is our DFT code, but for the crystal, the spin–orbit shifts and the glass's ε∞, which are VASP's.", "check_against_measurements": {"summary": "This method failed its check, against 20 barriers for holes by photoemission on MoS₂ and WS₂ of one or more layers. A change of insulator was 1.31 eV off (root mean square), where 0.5 was allowed and predicting no change gives 1.28. The values were 1.0 eV off, and the worst, one each of TiO₂ and ZnO, 2.5 eV. Three changes of channel on silica were 0.95 eV off, against 0.57. Six conduction edges by internal photoemission were from 0.4 eV too low to 1.4 eV too high. These figures are from before hydrogen was tethered to the anions in the melt. The channel's gap, which the barrier for electrons subtracts, is unchecked, as are the density, the permittivity and the bonds.", "properties": {}}, "known_limit": "Where our DFT code holds a lanthanide's 4f shell in the core, it uses pslibrary's PAW files with an added f projector. That projector was set by agreement with VASP, so a repeat in VASP isn't wholly independent.", "caveats": ["The barriers rest on the dipoles of the film's faces, which the potential and the assumed amount of hydrogen set, and the standard errors leave that out. The potential feels no long-range field, and nothing keeps a film unpolarised. So a stack's barriers are for the film's middle, between faces whose own can differ by 2 eV. An insulator that is grown on a sheet may meet it quite differently, and its screening of the sheet's gap isn't included.", "A stack has a gap if r²SCAN gives it over 0.3 eV at its one k-point. The others are averaged in, and the mean is unsound if they are the majority.", "The learned potential treated Pr as La. DFT has Pr with its 4f shell in the core, so the edges leave out any 4f levels.", "By our own rule, a cell is partly crystallised if its cations' strongest Bragg peak is over half a perfect crystal's. Glassy ones have 0.15 to 0.4 of it, and some lie between.", "The hybrid's gaps of these glasses can miss those of real films by about 2 eV either way. Silica's is 9.9 eV against a measured 8.9 (Afanas'ev and Stesmans, 2000).", "The quick quench leaves defects in some films, such as molecules of water, or silicon with under four anions."], "this_stack": {"electron_barrier_ev": 2.651, "hole_barrier_ev": -0.059, "r2scan_gap_at_one_k_point_ev": 0.79}, "mean_of_all_stacks": {"electron_barrier_ev": 2.563, "hole_barrier_ev": 0.029, "percent_with_a_gap": 93.75}, "partly_crystallised": false, "strongest_bragg_peak_of_the_cations": 0.34, "closest_pair_across_without_hydrogen": {"atoms": "Se–O", "angstrom": 2.86}, "hydrogens_on_no_anion": 0, "oxygens_with_two_or_more_hydrogens": 0, "quench_ps": 14.1, "structure_from_learned_potential": {"lattice_angstrom": [[11.46, 0.0, 0.0], [-5.73, 9.924, 0.0], [0.0, 0.0, 24.487]], "sites_fractional": [["Mo", 0.1457, 0.6447, 0.0691], ["Se", 0.8123, 0.3123, 0.9996], ["Se", 0.8094, 0.3113, 0.1333], ["Mo", 0.3124, 0.9776, 0.0687], ["Se", 0.9784, 0.6428, 0.0019], ["Se", 0.9773, 0.6434, 0.1363], ["Mo", 0.1447, 0.144, 0.0683], ["Se", 0.8113, 0.8088, 0.0003], ["Se", 0.8111, 0.8113, 0.136], ["Mo", 0.3123, 0.4793, 0.0691], ["Se", 0.9802, 0.1455, 0.9997], ["Se", 0.9787, 0.1434, 0.1351], ["Mo", 0.4767, 0.8091, 0.0674], ["Se", 0.1433, 0.4771, 0.0023], ["Se", 0.1434, 0.4762, 0.1363], ["Mo", 0.4812, 0.3119, 0.0689], ["Se", 0.1457, 0.9776, 0.0013], ["Se", 0.1436, 0.9774, 0.1355], ["Mo", 0.6443, 0.6437, 0.0685], ["Se", 0.3141, 0.3111, 0.003], ["Se", 0.3123, 0.3112, 0.1362], ["Mo", 0.8137, 0.9772, 0.067], ["Se", 0.4778, 0.6428, 0.0004], ["Se", 0.4784, 0.6456, 0.1361], ["Mo", 0.6442, 0.1443, 0.0663], ["Se", 0.3104, 0.8115, 0.0008], ["Se", 0.3122, 0.8103, 0.1363], ["Mo", 0.8095, 0.4783, 0.0679], ["Se", 0.4768, 0.1441, 0.0001], ["Se", 0.4803, 0.1445, 0.1359], ["Mo", 0.9771, 0.8098, 0.0686], ["Se", 0.6442, 0.4776, 0.0003], ["Se", 0.6454, 0.4788, 0.1366], ["Mo", 0.9777, 0.3096, 0.0682], ["Se", 0.6452, 0.9764, 0.9991], ["Se", 0.6458, 0.9772, 0.1329], ["O", 0.1956, 0.3815, 0.5801], ["O", 0.9143, 0.2228, 0.613], ["O", 0.8478, 0.244, 0.3402], ["Pr", 0.0166, 0.2103, 0.513], ["O", 0.6984, 0.7897, 0.8062], ["Hf", 0.2145, 0.2069, 0.687], ["N", 0.388, 0.8402, 0.7251], ["Hf", 0.8888, 0.5301, 0.5232], ["O", 0.3888, 0.771, 0.3], ["O", 0.9541, 0.2713, 0.4357], ["O", 0.2256, 0.6139, 0.3789], ["Hf", 0.3245, 0.1982, 0.5431], ["N", 0.8169, 0.609, 0.5867], ["O", 0.7411, 0.9038, 0.6696], ["O", 0.0147, 0.0665, 0.3044], ["Pr", 0.707, 0.8436, 0.4516], ["Pr", 0.4995, 0.7716, 0.6517], ["Hf", 0.0926, 0.4174, 0.6371], ["Hf", 0.4018, 0.0605, 0.3986], ["Hf", 0.9065, 0.5747, 0.6548], ["N", 0.006, 0.6144, 0.4529], ["O", 0.5599, 0.6589, 0.7155], ["Hf", 0.0173, 0.3571, 0.7653], ["Hf", 0.2619, 0.5321, 0.3145], ["O", 0.756, 0.3573, 0.2712], ["Pr", 0.254, 0.1727, 0.2733], ["Hf", 0.7556, 0.1799, 0.4196], ["N", 0.7749, 0.0126, 0.3798], ["O", 0.7107, 0.5545, 0.3352], ["N", 0.7383, 0.5512, 0.4744], ["O", 0.5077, 0.3859, 0.5343], ["Hf", 0.7606, 0.792, 0.7311], ["N", 0.75, 0.3277, 0.5247], ["O", 0.5681, 0.1445, 0.4522], ["O", 0.4045, 0.0865, 0.5634], ["O", 0.2515, 0.6093, 0.6479], ["N", 0.2745, 0.612, 0.8803], ["O", 0.5289, 0.6385, 0.4892], ["O", 0.2743, 0.3454, 0.489], ["O", 0.9617, 0.5731, 0.3371], ["O", 0.0385, 0.0558, 0.6506], ["O", 0.3456, 0.2241, 0.6296], ["O", 0.0861, 0.1365, 0.4218], ["O", 0.8939, 0.7929, 0.3977], ["O", 0.4019, 0.4527, 0.8405], ["Hf", 0.7665, 0.2702, 0.6012], ["O", 0.4771, 0.3377, 0.2898], ["Hf", 0.8973, 0.1014, 0.686], ["N", 0.105, 0.755, 0.6541], ["O", 0.6696, 0.9326, 0.2757], ["O", 0.2725, 0.6382, 0.5158], ["O", 0.2329, 0.1712, 0.8697], ["Hf", 0.1871, 0.6901, 0.7208], ["N", 0.2426, 0.8695, 0.4073], ["O", 0.4999, 0.5871, 0.5949], ["O", 0.797, 0.8144, 0.5336], ["O", 0.9461, 0.9709, 0.8752], ["O", 0.3819, 0.851, 0.5966], ["O", 0.1896, 0.5514, 0.7759], ["O", 0.0078, 0.4906, 0.6998], ["Pr", 0.1068, 0.9479, 0.8128], ["Hf", 0.3025, 0.2687, 0.4167], ["O", 0.888, 0.4206, 0.7986], ["Pr", 0.5264, 0.9931, 0.5232], ["Hf", 0.5156, 0.5141, 0.3384], ["O", 0.2787, 0.1175, 0.3573], ["Pr", 0.2152, 0.3723, 0.8901], ["Pr", 0.0948, 0.9277, 0.4548], ["O", 0.5011, 0.8827, 0.4272], ["O", 0.6272, 0.4077, 0.7617], ["Hf", 0.9502, 0.4146, 0.2955], ["N", 0.5573, 0.1069, 0.3387], ["Hf", 0.6219, 0.3223, 0.3327], ["Hf", 0.4542, 0.973, 0.7894], ["Pr", 0.5658, 0.4665, 0.6761], ["Hf", 0.9786, 0.1703, 0.3626], ["N", 0.9992, 0.5065, 0.5887], ["Pr", 0.824, 0.8473, 0.3091], ["Pr", 0.4533, 0.6605, 0.8095], ["O", 0.9667, 0.7755, 0.2678], ["O", 0.0951, 0.3461, 0.3159], ["Pr", 0.4087, 0.0423, 0.6543], ["Pr", 0.1612, 0.7688, 0.3078], ["O", 0.0389, 0.7795, 0.8842], ["Hf", 0.2045, 0.6924, 0.4444], ["O", 0.7493, 0.0615, 0.4908], ["Pr", 0.9825, 0.8709, 0.5963], ["O", 0.0296, 0.2741, 0.8348], ["Pr", 0.8076, 0.0309, 0.8271], ["O", 0.1345, 0.567, 0.2667], ["O", 0.3362, 0.0164, 0.8302], ["O", 0.5953, 0.7255, 0.3597], ["O", 0.1164, 0.8023, 0.5366], ["Hf", 0.6654, 0.6092, 0.5399], ["Hf", 0.8518, 0.5929, 0.4], ["O", 0.7482, 0.3672, 0.4024], ["N", 0.736, 0.3719, 0.6639], ["Hf", 0.6001, 0.341, 0.4699], ["Pr", 0.6856, 0.1261, 0.2507], ["Hf", 0.1839, 0.7106, 0.5872], ["Pr", 0.4201, 0.2711, 0.8007], ["N", 0.0895, 0.2905, 0.7004], ["N", 0.5073, 0.3547, 0.3978], ["O", 0.1154, 0.0695, 0.5371], ["O", 0.3241, 0.4305, 0.371], ["O", 0.3741, 0.3642, 0.7245], ["O", 0.4204, 0.5451, 0.2765], ["N", 0.8254, 0.186, 0.7417], ["Pr", 0.0689, 0.6037, 0.8528], ["Hf", 0.3587, 0.5228, 0.5316], ["O", 0.1106, 0.7484, 0.7809], ["Hf", 0.7327, 0.3138, 0.7437], ["O", 0.8208, 0.6705, 0.6992], ["O", 0.9191, 0.2723, 0.2318], ["O", 0.5709, 0.9328, 0.8326], ["O", 0.5432, 0.1441, 0.7472], ["O", 0.9159, 0.9863, 0.7521], ["O", 0.2408, 0.0924, 0.7386], ["N", 0.3368, 0.1382, 0.4649], ["O", 0.6171, 0.0853, 0.6145], ["Hf", 0.5669, 0.8939, 0.3498], ["O", 0.2762, 0.9846, 0.2547], ["H", 0.9065, 0.6788, 0.2664], ["H", 0.4264, 0.776, 0.2641], ["H", 0.2714, 0.9609, 0.2166], ["H", 0.9817, 0.2418, 0.2394], ["H", 0.2519, 0.1303, 0.9003], ["H", 0.3124, 0.6648, 0.9158], ["H", 0.8948, 0.8834, 0.8919], ["H", 0.0291, 0.801, 0.9212]]}, "structure_after_r2scan": {"lattice_angstrom": [[11.46, 0.0, 0.0], [-5.73, 9.924, 0.0], [0.0, 0.0, 24.487]], "sites_fractional": [["Mo", 0.088, 0.6062, 0.0683], ["Se", 0.7551, 0.2731, 0.0001], ["Se", 0.7545, 0.272, 0.1351], ["Mo", 0.2547, 0.9404, 0.0694], ["Se", 0.9205, 0.6053, 0.0008], ["Se", 0.9213, 0.6051, 0.137], ["Mo", 0.0858, 0.1045, 0.0692], ["Se", 0.7543, 0.7714, 0.0013], ["Se", 0.7548, 0.7728, 0.1373], ["Mo", 0.2559, 0.4422, 0.0691], ["Se", 0.9213, 0.1053, 0.0001], ["Se", 0.92, 0.1053, 0.1366], ["Mo", 0.4204, 0.772, 0.0684], ["Se", 0.0885, 0.4398, 0.0003], ["Se", 0.0882, 0.4405, 0.136], ["Mo", 0.4243, 0.2738, 0.0695], ["Se", 0.0881, 0.9401, 0.0015], ["Se", 0.0865, 0.9391, 0.1374], ["Mo", 0.5872, 0.6054, 0.0698], ["Se", 0.2553, 0.272, 0.0033], ["Se", 0.255, 0.2732, 0.137], ["Mo", 0.755, 0.9391, 0.0685], ["Se", 0.4223, 0.6064, 0.0005], ["Se", 0.421, 0.6072, 0.1377], ["Mo", 0.5872, 0.1056, 0.0674], ["Se", 0.2541, 0.774, 0.0007], ["Se", 0.2537, 0.7716, 0.1369], ["Mo", 0.7542, 0.4396, 0.0687], ["Se", 0.4204, 0.1065, 0.0004], ["Se", 0.4242, 0.1071, 0.1369], ["Mo", 0.9216, 0.7722, 0.0692], ["Se", 0.588, 0.4399, 0.001], ["Se", 0.5896, 0.4402, 0.138], ["Mo", 0.922, 0.2721, 0.0684], ["Se", 0.5877, 0.9382, 0.0002], ["Se", 0.5876, 0.9397, 0.1359], ["O", 0.2196, 0.3862, 0.5836], ["O", 0.9338, 0.2315, 0.6119], ["O", 0.8615, 0.2521, 0.3373], ["Pr", 0.0336, 0.2197, 0.5126], ["O", 0.7091, 0.7993, 0.8065], ["Hf", 0.2336, 0.2198, 0.6858], ["N", 0.4088, 0.8511, 0.7235], ["Hf", 0.9028, 0.5386, 0.5245], ["O", 0.4048, 0.7823, 0.3014], ["O", 0.9698, 0.2844, 0.4331], ["O", 0.2396, 0.6276, 0.3789], ["Hf", 0.3417, 0.2079, 0.5448], ["N", 0.8323, 0.619, 0.5887], ["O", 0.7572, 0.9123, 0.6695], ["O", 0.0345, 0.0804, 0.3035], ["Pr", 0.7304, 0.8555, 0.4522], ["Pr", 0.5181, 0.7814, 0.6508], ["Hf", 0.112, 0.4267, 0.6369], ["Hf", 0.4183, 0.0743, 0.3996], ["Hf", 0.9244, 0.5861, 0.656], ["N", 0.019, 0.6219, 0.4532], ["O", 0.5737, 0.667, 0.7167], ["Hf", 0.033, 0.3671, 0.7645], ["Hf", 0.277, 0.5435, 0.3146], ["O", 0.7725, 0.3701, 0.2702], ["Pr", 0.2674, 0.1761, 0.2749], ["Hf", 0.7711, 0.1869, 0.4185], ["N", 0.7959, 0.0231, 0.3777], ["O", 0.7283, 0.5689, 0.3346], ["N", 0.7523, 0.5599, 0.4751], ["O", 0.5167, 0.4005, 0.5333], ["Hf", 0.7734, 0.7998, 0.7314], ["N", 0.7603, 0.3357, 0.5265], ["O", 0.5851, 0.155, 0.4518], ["O", 0.4207, 0.0948, 0.5614], ["O", 0.2699, 0.6202, 0.6473], ["N", 0.2824, 0.6205, 0.8873], ["O", 0.5481, 0.6592, 0.4929], ["O", 0.2839, 0.3605, 0.4869], ["O", 0.9775, 0.5844, 0.3378], ["O", 0.0565, 0.0654, 0.6509], ["O", 0.3721, 0.2332, 0.6314], ["O", 0.0994, 0.145, 0.4228], ["O", 0.9113, 0.806, 0.3996], ["O", 0.4172, 0.4652, 0.8395], ["Hf", 0.7877, 0.2837, 0.6021], ["O", 0.4923, 0.3485, 0.2885], ["Hf", 0.9158, 0.1104, 0.6849], ["N", 0.1237, 0.7667, 0.6533], ["O", 0.6856, 0.9302, 0.2765], ["O", 0.2829, 0.64, 0.5166], ["O", 0.239, 0.1783, 0.8704], ["Hf", 0.2082, 0.7021, 0.7194], ["N", 0.2649, 0.8811, 0.4101], ["O", 0.522, 0.5981, 0.5976], ["O", 0.8266, 0.8271, 0.532], ["O", 0.9405, 0.954, 0.8731], ["O", 0.4027, 0.8597, 0.5932], ["O", 0.2086, 0.5651, 0.7771], ["O", 0.0284, 0.5013, 0.7], ["Pr", 0.1219, 0.9616, 0.8135], ["Hf", 0.3141, 0.2805, 0.417], ["O", 0.9056, 0.435, 0.7981], ["Pr", 0.5537, 0.0107, 0.5239], ["Hf", 0.5309, 0.5225, 0.3374], ["O", 0.2901, 0.1246, 0.3592], ["Pr", 0.2313, 0.3871, 0.8881], ["Pr", 0.1124, 0.9387, 0.4567], ["O", 0.5377, 0.8982, 0.43], ["O", 0.6433, 0.4166, 0.7637], ["Hf", 0.966, 0.4293, 0.295], ["N", 0.575, 0.1198, 0.3387], ["Hf", 0.6388, 0.3339, 0.3319], ["Hf", 0.4629, 0.9834, 0.7892], ["Pr", 0.5836, 0.4775, 0.6752], ["Hf", 0.9956, 0.1826, 0.3621], ["N", 0.0137, 0.513, 0.589], ["Pr", 0.8446, 0.858, 0.3124], ["Pr", 0.4686, 0.6714, 0.8057], ["O", 0.9935, 0.7923, 0.2671], ["O", 0.1087, 0.3594, 0.3141], ["Pr", 0.4313, 0.0515, 0.653], ["Pr", 0.1809, 0.7794, 0.3126], ["O", 0.058, 0.7893, 0.8865], ["Hf", 0.2164, 0.6982, 0.4467], ["O", 0.778, 0.0759, 0.4912], ["Pr", 0.0038, 0.8795, 0.5967], ["O", 0.0428, 0.2853, 0.8359], ["Pr", 0.8217, 0.0441, 0.8235], ["O", 0.1512, 0.5821, 0.2659], ["O", 0.3551, 0.0387, 0.8325], ["O", 0.6141, 0.7335, 0.362], ["O", 0.1343, 0.812, 0.5361], ["Hf", 0.6868, 0.6248, 0.5407], ["Hf", 0.865, 0.6025, 0.4012], ["O", 0.7613, 0.3769, 0.402], ["N", 0.7527, 0.3833, 0.6651], ["Hf", 0.6115, 0.35, 0.47], ["Pr", 0.7106, 0.1343, 0.2574], ["Hf", 0.2036, 0.7213, 0.5862], ["Pr", 0.4309, 0.2817, 0.7985], ["N", 0.1053, 0.2996, 0.7009], ["N", 0.5219, 0.3663, 0.3965], ["O", 0.1327, 0.0792, 0.5372], ["O", 0.3383, 0.4414, 0.3698], ["O", 0.3888, 0.3779, 0.7236], ["O", 0.4358, 0.5587, 0.2759], ["N", 0.8423, 0.1955, 0.7424], ["Pr", 0.0825, 0.6171, 0.8485], ["Hf", 0.3779, 0.5307, 0.5329], ["O", 0.1421, 0.7727, 0.78], ["Hf", 0.7455, 0.323, 0.7444], ["O", 0.8365, 0.6797, 0.7008], ["O", 0.9361, 0.2887, 0.2286], ["O", 0.5823, 0.9465, 0.8318], ["O", 0.554, 0.1519, 0.7458], ["O", 0.9306, 0.9933, 0.7523], ["O", 0.2531, 0.1072, 0.7407], ["N", 0.3578, 0.1571, 0.4651], ["O", 0.6387, 0.0971, 0.6154], ["Hf", 0.5842, 0.8949, 0.3515], ["O", 0.277, 0.9822, 0.2542], ["H", 0.931, 0.6962, 0.2679], ["H", 0.4445, 0.786, 0.266], ["H", 0.2251, 0.9382, 0.2219], ["H", 0.0056, 0.2668, 0.2365], ["H", 0.2809, 0.1392, 0.8924], ["H", 0.3316, 0.7089, 0.9087], ["H", 0.8649, 0.8628, 0.87], ["H", 0.0, 0.8126, 0.9062]]}, "definitions": "The barrier for holes is the channel's valence edge less the insulator's, and that for electrons is the insulator's conduction edge less the channel's. By our own rule, the glass's valence edge passes over one filled level for every 20 anions, which in oxides usually puts it 0.2 to 0.7 eV under the highest, and with nitrogen can put it further. Its conduction edge passes over up to as many empty levels that are spread over fewer than ten atoms.", "run_times": ["r²SCAN and HSE06 on the channel in our DFT code, 2 runs (3 to 12 atoms): 10 to 58 s each on 16 vCPUs (AMD EPYC).", "melt, quench and vibrations of the glass with PET-MAD, 6 runs (100 atoms): 880 to 1,924 s each on 4 vCPUs (AMD EPYC, Intel Xeon).", "r²SCAN relaxation of the glass in our DFT code, 6 runs (100 atoms): 159 to 1,098 s each on 16 vCPUs (AMD EPYC).", "levels of the glass in our DFT code, once with HSE06 and twice with dielectric-dependent PBE0, 6 runs (100 atoms): 478 to 856 s each on 16 vCPUs (AMD EPYC, Intel Xeon).", "melt and quench of the film with PET-MAD, 16 runs (130 atoms): 857 to 2,210 s each on 4 vCPUs (AMD EPYC, Intel Xeon).", "relaxation of the sheet on the film with PET-MAD and D3, 16 runs (166 atoms): 291 to 896 s each on 4 vCPUs (AMD EPYC, Intel Xeon).", "r²SCAN+rVV10 relaxation of the stack in our DFT code, 16 runs (166 atoms): 149 to 264 s each on 16 vCPUs (AMD EPYC, Intel Xeon)."]}